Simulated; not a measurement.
{"what": "One Ar atom of 25 eV hits bare Mo(110), along the normal, as an ion from a plasma would", "aimed_at": "a point 0.1 Å from the middle of the widest gap between the top atoms", "series": "Other records change one of the energy, the projectile, the angle, the aim and the surface.", "method": "Born–Oppenheimer dynamics on r²SCAN forces from plane-wave PAW DFT in VASP, at a cutoff of 400 eV, with the PAW files Mo_sv_GW and Ar_GW, the Γ point, Gaussian smearing of 0.2 eV and no dipole correction. Our script moved the atoms by velocity Verlet, with a varying time step. The slab was relaxed in r²SCAN, to forces of 0.03 eV/Å, and starts at rest, with no thermal or zero-point motion. The Ar arrives as a neutral atom with 25 eV far from the surface, and stands for an ion that has been neutralised on its way in. The atoms at the slab's back are on weak springs, with friction and a mass of at least 16 daltons, so that they take up the shock as a deep solid would. Atoms over 5.4 Å to the side of the first contact have a weaker friction, which takes up what would have spread sideways, unless the projectile has touched them or they're off their sites. Spin-polarised states are tried as atoms come loose, but only for H and for those with two or more unpaired electrons when free, and not always for fast ones, which can be taken out from 1 Å beyond a bond's length. If a trial's state is lower, and the atom or group that gains the moment is loose, that gets the difference back as motion, having been pulled back by too high a state. Otherwise the difference is lost. Whatever comes clear of the slab is taken out of the cell, and its energy is corrected for the rest of its way by calculating it and the slab apart. The run ends 60 fs after the last atom had 1 eV or was on its way out, or at a limit of time or steps. It goes on for up to 510 fs after the hardest collision while a halogen, or a projectile heavier than He, is driven in and most of the energy is potential, since it may then rebound. If a bond has changed, an atom other than H is over 2 Å from its place, or the slab has gained or lost an atom, it's then relaxed with its back held, which is a sudden quench.", "surface": "The slab was cut from the bulk crystal, with 5 atomic layers. The lowest 2 are held at the bulk's places. For this impact it was repeated sideways, to 2.17 times the area. The cell is Mo₁₃₀, over 182 Å², and 8.8 Å thick. Here only 26 atoms count as its back, and the rest are free.", "known_errors": "This is one trajectory, and no yield or mean. The first collision changes smoothly with the aim and the energy, but what leaves and what damage stays can change wholly with a shift of a few tenths of an Å, as a real surface's vibrations would bring. The surface is undamaged, where one under a plasma is soon disordered. The electrons stay in their ground state, so an ion's neutralisation energy and any heating of the electrons are left out. Along the part of its path that lies no more than 1 Å outside the slab, Lindhard and Scharff's formula puts the projectile's loss to them at 0.7 eV (3% of its energy), which is only a rough guide for so slow an atom. The usual cells' sizes and frictions were tested with the learned potential NEP89 and a ZBL repulsion, on 780 impacts of Ar at 25 to 75 eV on 13 surfaces, against cells of about 800 to 1,500 atoms, which for the amorphous ones were wider but no deeper. The projectile's fate was the same in 97%, and the energy that it kept differed by a mean 0.4% of the impact's. Where either cell lost an atom off its top, both lost as many in about 70%. The counts of broken bonds differed by 28% of their mean. In r²SCAN this method passed our check against measured scattering and trapping of noble gases on Pt and W, which doesn't test damage or sputtering. For Xe of 4 to 14 eV on Pt(111), the 89 of 96 trajectories that left at the measured angles lost a mean 47% of their energy, against 53% measured at 800 K (Rettner, Barker and Bethune, Phys. Rev. Lett. 67, 2183 (1991), read off a later replot). Their mean error was 11% of the loss, and 34% of its larger changes, of which 94% had the right sign. That met the mark that we had set beforehand. Of He atoms of 8, 15 and 25 eV on W(100), in a narrower cell of 64 atoms with the c(2×2) reconstruction, 0 of 32, 4 of 32, 9 of 32 weren't reflected, which a thin slab and a short run overstate, against 1%, 6%, 20% measured (van Gorkum and Kornelsen, Radiat. Eff. 52, 25 (1980)). That met the mark that we had set beforehand.", "depths": "Depths count down from the host's top, which is the highest atom of its own elements in the slab at rest, outside any loose molecule, and are negative above that. Bonds are judged by distance.", "first_atoms_near_the_line_of_flight_in_r²SCAN": [{"atom": "Mo", "depth_Å": 0.0, "off_the_line_by_Å": 1.56, "bonded_to": "10 Mo", "its_shortest_bond_Å": 2.64, "Bader_charge_e": -0.06}, {"atom": "Mo", "depth_Å": 0.0, "off_the_line_by_Å": 1.72, "bonded_to": "10 Mo", "its_shortest_bond_Å": 2.64, "Bader_charge_e": -0.06}, {"atom": "Mo", "depth_Å": 0.0, "off_the_line_by_Å": 1.75, "bonded_to": "10 Mo", "its_shortest_bond_Å": 2.64, "Bader_charge_e": -0.06}, {"atom": "Mo", "depth_Å": 2.12, "off_the_line_by_Å": 0.51, "bonded_to": "14 Mo", "its_shortest_bond_Å": 2.64, "Bader_charge_e": 0.06}], "outcome_in_r²SCAN": "The Ar is reflected, and keeps 2.44 eV (9.8% of its energy). Nothing else leaves within 502 fs. No bond is left broken or new.", "the_trajectory_in_r²SCAN": {"fs": 502, "steps": 120, "the_projectile's_greatest_depth_Å": 0.1, "its_closest_approaches_Å": {"Mo": 1.79}, "what_came_clear": [{"what": "Ar", "through": "the top", "clear_after_fs": 205, "kinetic_energy_far_away_eV": 2.44, "degrees_from_the_normal": 3, "turned_by_degrees": 177, "cost_of_the_rest_of_its_way_when_taken_out_eV": 0.04}], "greatest_kinetic_energy_of_one_of_the_slab's_atoms_eV": {"Mo": {"in_the_trajectory": 5.41, "from_a_head-on_collision_of_two_free_atoms": 20.75}}, "where_the_energy_is_at_the_end_eV": {"the_motion_of_all_that_left": 2.44, "the_motion_of_all_that_stayed": 5.84, "potential_energy": 7.71, "taken_up_by_friction": 9.11, "lost_by_the_total's_error": -0.1}, "some_steps": {"columns": ["fs", "the projectile's depth, Å", "its kinetic energy, eV", "its nearest atom, Å", "the slab's kinetic energy, eV", "the potential energy, eV"], "rows": [[1.2, -3.92, 25.03, "Mo 4.22", 0.0, -0.03], [7.1, -3.27, 24.98, "Mo 3.62", 0.0, 0.04], [13.0, -2.62, 24.62, "Mo 3.05", 0.0, 0.4], [19.0, -1.97, 23.43, "Mo 2.51", 0.01, 1.58], [25.3, -1.33, 19.57, "Mo 2.06", 0.08, 5.35], [32.8, -0.7, 9.79, "Mo 1.80", 1.42, 13.84], [48.8, -0.06, 1.11, "Mo 1.95", 12.16, 11.66], [116.5, -0.93, 1.88, "Mo 2.93", 6.46, 16.29], [137.1, -1.59, 2.28, "Mo 3.20", 4.39, 17.4], [156.3, -2.24, 2.44, "Mo 3.55", 5.3, 15.78], [193.9, -3.54, 2.49, "Mo 4.39", 6.85, 13.15], [234.0, null, null, null, 9.2, 9.68], [489.8, null, null, null, 5.98, 7.79]]}}, "the_hardest_collision": {"about": "The step with the greatest force on the projectile, before anything had left. Its potential energy counts from the slab at rest and the projectile far away, and is a single point in each method on r²SCAN's structures. ", "fs": 32.8, "depth_Å": -0.7, "nearest_atom": "Mo", "distance_Å": 1.8, "r²SCAN_force_eV_per_Å": 20.0, "the_projectile's_kinetic_energy_eV": 9.79, "potential_energy_eV": {"r²SCAN": 13.84, "r²SCAN+rVV10": 13.62, "PBEsol": 12.65, "RPBE": 14.65}, "the_methods'_spread": "2.00 eV, which is 8% of the impact's energy"}, "starting_structure": {"about": "36 atoms at and beneath the first contact, relaxed in r²SCAN. All places are in Cartesian Å, with x and y from the aim, and z from the host's top. The line of flight crosses x = y = 0 at z = 0.00.", "cell": [[8.532, -10.725, 0.0], [13.745, 4.022, 0.0], [0.0, 0.0, 22.8]], "atoms": ["Mo 1.12 1.08 0.00", "Mo 0.64 -1.60 0.00", "Mo -1.73 -0.26 0.00", "Mo -1.25 2.42 0.00", "Mo 3.49 -0.26 0.00", "Mo -2.20 -2.94 0.00", "Mo 1.59 3.76 0.00", "Mo 3.01 -2.94 0.00", "Mo -4.10 1.08 0.00", "Mo 0.17 -4.28 0.00", "Mo 3.96 2.42 0.00", "Mo -4.57 -1.60 0.00", "Mo -0.78 5.11 0.00", "Mo -3.62 3.76 0.00", "Mo -0.31 0.41 -2.12", "Mo 2.06 -0.93 -2.12", "Mo -0.78 -2.27 -2.12", "Mo 2.54 1.75 -2.12", "Mo 0.17 3.09 -2.12", "Mo -2.68 1.75 -2.12", "Mo -3.15 -0.93 -2.12", "Mo 1.59 -3.61 -2.12", "Mo 4.91 0.41 -2.12", "Mo -2.20 4.43 -2.12", "Mo 4.43 -2.27 -2.12", "Mo -1.25 -4.95 -2.12", "Mo -3.62 -3.61 -2.12", "Mo 3.01 4.43 -2.12", "Mo -5.52 0.41 -2.12", "Mo 1.12 1.08 -4.37", "Mo 0.64 -1.60 -4.37", "Mo -1.73 -0.26 -4.37", "Mo -1.25 2.42 -4.37", "Mo 3.49 -0.26 -4.37", "Mo -2.20 -2.94 -4.37", "Mo 1.59 3.76 -4.37"]}, "run_times": ["r²SCAN relaxation in VASP, 2 runs (130 atoms): 4,029 to 4,378 s each on 32 vCPUs (AMD EPYC).", "single points of a free atom or molecule in VASP, in several spin states (r²SCAN) (1 atoms): 32 s on 16 vCPUs (AMD EPYC).", "a leg of a r²SCAN trajectory in VASP, 4 runs (131 atoms): 1,701 to 12,305 s each on 32 vCPUs (AMD EPYC, Intel Xeon).", "single points in VASP (r²SCAN, r²SCAN+rVV10, PBEsol, RPBE), 2 runs (130 to 131 atoms): 2,468 to 2,795 s each on 32 vCPUs (AMD EPYC, Intel Xeon).", "single points of a free atom or molecule in VASP, in several spin states (r²SCAN, r²SCAN+rVV10, PBEsol, RPBE) (1 atoms): 54 s on 16 vCPUs (AMD EPYC).", "r²SCAN single point in VASP, with Bader's charges by critic2 (130 atoms): 1,314 s on 32 vCPUs (AMD EPYC)."]}